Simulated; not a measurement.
{"formula": "SrTiSiO5", "space_group": "C2/c", "property": "point defect", "of": {"defect": "Ti on Sr's site"}, "method": {"name": "HSE06 supercell at one k-point, with the atoms held where r²SCAN left them after a search in PBEsol, and corrected for its size", "program": "VASP 6.6.1, with our DFT code for the band gap and the permittivities, and pydefect 0.10.1 for the correction"}, "notes": ["Charges from +2 to 0 were calculated, in a supercell of 80 atoms whose images lie 10.0 Å apart. There, at one mean-value k-point, away from Γ, VASP relaxed 13 defect structures with PBEsol, and then, with r²SCAN, the best at each charge that the defect held. A relaxation stops, often at its first step in the second functional, once it is predicted to gain under 4 meV more in the first or 8 meV in the second, and that gain is counted. One that runs out of steps may have up to 50 meV left. The size correction (after Kumagai and Oba) uses a static permittivity of 15 to over 200 by axis.", "Where Ti has a partly filled d or f shell, its levels are less sure, since its structures and spins come from semilocal functionals, and a hybrid too can misplace such a shell.", "Each charge's spin was chosen at a k-point that splits degenerate levels, and in PBEsol unless another came close there, so a higher one may be the true one. Only the nearest neighbours are listed, so longer bonds may be left out.", "In such a compound of Ti, HSE06's gap may be too wide as well as too narrow, and the levels' depths err with it.", "The remaining notes are on the crystal's structure and ground state.", "In a wide-gap oxide of Ti, V, Nb, Ta, Mo or W, the gap in r²SCAN is typically 0 to 15% below the measured edge of absorption, by our tests."], "caution": "Some of these results are doubtful; see the notes after them.", "values": {"host_band_gap_eV": 4.52, "stable_charges": [2, 1, 0], "further_charges_may_be_stable": true, "transition_levels": [{"charges": "+2/+1", "above_valence_band_eV": 2.53, "below_conduction_band_eV": 1.99}, {"charges": "+1/0", "above_valence_band_eV": null, "below_conduction_band_eV": null}]}, "structure": {"cell": {"a": 6.701, "b": 8.917, "c": 7.115, "beta": 113.64}, "sites": [["Sr", "4e", 0, 0.3314, 0.25], ["Ti", "4a", 0, 0, 0], ["Si", "4e", 0, 0.6858, 0.25], ["O", "4e", 0, 0.0611, 0.25], ["O", "8f", 0.0929, 0.2091, 0.6133], ["O", "8f", 0.1892, 0.4262, 0.9047]], "relaxed_in": "r²SCAN", "starting_structure": "a calculated one from the Alexandria database"}, "ground_state": {"method": "r²SCAN", "program": "our DFT code", "energy_above_hull_meV_per_atom": 4, "magnetic_order": "none"}, "notes_on_the_results": {"notes": ["VASP then ran HSE06 on three of the defect's structures and on the perfect cell, with the atoms held. Those are the states that were stable in r²SCAN or might become so, with any other spin that lay lowest in PBEsol but that neither of the two could hold, and the hybrid hasn't tested any other charge. The valence-band top is the perfect cell's highest level, moved by r²SCAN's step from its k-point to the true top, and the gap of 4.5 eV is HSE06's by our DFT code.", "As the Fermi level rises through the gap, the defect's charge goes from +2 to +1, then 0. (+2/+1) lies 2.53 eV above the valence-band top and 1.99 eV below the conduction-band bottom. (+1/0) isn't settled: at a charge of 0, a further electron may well be held like the one before it, but this method can't show by how much. It isn't known whether the defect can turn negative.", "Counting from the valence-band top, the study from r²SCAN's energies, in the same gap, has (+2/+1) at 2.83 eV; (+1/0) at 4.49 eV.", "At a charge of +2, it has 6 O at 1.85 to 2.18 Å, where Sr had 7 O at 2.41 to 2.64 Å (of which 2 O are now 3.11 to 3.43 Å away), and lies 0.8 Å off the site, and one O atom has moved 0.8 Å towards the defect's site. At a charge of +1, with one unpaired electron and 96% of the atoms' spin on one Ti, it has 7 O at 1.91 to 2.44 Å, where Sr had 7 O at 2.41 to 2.64 Å.", "In HSE06 some of the charge is in a band at a charge of 0, so that state is left out.", "These further numbers aren't settled. A state at a charge of 0 isn't counted, since some of the charge is in a band. If it is counted, then by HSE06's own states, at +2, +1 and 0, (+1/0) lies 0.22 eV below the conduction-band bottom. The energy of so spread an electron depends on the cell. At its one k-point, the perfect crystal's lowest empty level lies 0.00 eV above the conduction-band bottom, and the electron gains up to 0.13 eV by exchange with itself."], "on_the_method": {"known_error": "This sort of defect wasn't checked systematically, but donors' levels deeper than 0.1 eV were 0.3 eV from measured ones on average, and anion vacancies' 0.5 eV."}}, "run_times": {"this_property": ["Our DFT code, r²SCAN single point (16 atoms, 48 k-points): 9 s on 4 vCPUs (AMD EPYC).", "Our DFT code, HSE06 single point with band energies (16 atoms, 30 k-points, bands at 5 k-points): 71 s on 16 vCPUs (AMD EPYC).", "Our DFT code, r²SCAN single point with band energies (16 atoms, 120 k-points, bands at 4 k-points): 14 s on 4 vCPUs (AMD EPYC).", "Our DFT code, r²SCAN DFPT Γ-point phonons, permittivity and Born charges with their ground state (16 atoms, 48 k-points, further k-points of its own for the field's response): 31 s on 16 vCPUs (AMD EPYC).", "Our DFT code, r²SCAN DFPT Γ-point phonons with their ground state (16 atoms, 192 k-points): 63 s on 16 vCPUs (AMD EPYC).", "pydefect, finite-size charge corrections, 11 runs: 2 to 4 s each on 4 vCPUs, summing to 33 s.", "Its runs, timed or not, include those on the perfect crystal, and the semilocal search for the defect's structures."]}}